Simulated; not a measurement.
{"formula": "La2MgAu4Zn3", "space_group": "P-4m2", "property": "Mössbauer parameters", "of": {"nucleus": "197Au"}, "method": {"name": "r²SCAN", "program": "dft", "known_error": "Those of linear gold(I) were 11 to 38% too small, and those of square-planar gold(III) up to 1.9 mm/s off, most of all where the measured one is near zero."}, "notes": ["Spin–orbit coupling is left out, which can move the gradients at and beside Au. In our tests it moved some heavy elements' by next to nothing, and Bi's in Bi₂Se₃ by over half.", "Where the asymmetry is near 1, the signs and Vzz's axis say little.", "The line was fitted to shifts from −1.47 to +2.45 mm/s, so one outside that range may be further off."], "structure": {"cell": {"a": 4.359, "c": 11.167}, "sites": [["La", "2g", 0, 0.5, 0.2629], ["Mg", "1a", 0, 0, 0], ["Au", "1c", 0.5, 0.5, 0.5], ["Au", "1d", 0, 0, 0.5], ["Au", "2g", 0, 0.5, 0.8569], ["Zn", "1b", 0.5, 0.5, 0], ["Zn", "2g", 0, 0.5, 0.6272]], "relaxed_in": "r²SCAN", "starting_structure": "a calculated one from the Alexandria database"}, "values": {"sites": {"Au1": {"isomer_shift_mm_per_s": null, "quadrupole_splitting_mm_per_s": -0.52, "Vzz_1e21_V_per_m2": -4.93, "asymmetry": 0, "Vzz_axis": "along c"}, "Au2": {"isomer_shift_mm_per_s": null, "quadrupole_splitting_mm_per_s": -0.42, "Vzz_1e21_V_per_m2": -3.92, "asymmetry": 0, "Vzz_axis": "along c"}, "Au3": {"isomer_shift_mm_per_s": null, "quadrupole_splitting_mm_per_s": -1.3, "Vzz_1e21_V_per_m2": -11.0, "asymmetry": 0.84, "Vzz_axis": "along c (towards a neighbouring Zn)"}}}, "ground_state": {"method": "r²SCAN", "program": "dft", "energy_above_hull_meV_per_atom": 39, "magnetic_order": "none"}, "notes_on_the_results": {"notes": ["The parameters are for atoms at rest. Velocities are for the γ ray of 77.3 keV. The splitting has the sign of eQVzz, for the ground level's tabulated quadrupole moment Q of +547 mb (Stone, IAEA, INDC(NDS)-0833, 2021). A site's number counts its element's sites in the structure's order.", "At Au1 the isomer shift comes out as +3.91 mm/s.", "At Au2 the isomer shift comes out as +3.89 mm/s.", "At Au3 the isomer shift comes out as +5.57 mm/s.", "By Löwdin's projections in the DFT code, Au1's d orbitals hold 9.72 electrons, and dxy + dx²−y² − (dxz + dyz)/2 − dz² is +0.03, with z along the axis of Vzz; Au2's d orbitals hold 9.72 electrons, and dxy + dx²−y² − (dxz + dyz)/2 − dz² is +0.03, with z along the axis of Vzz; Au3's d orbitals hold 9.72 electrons, and dxy + dx²−y² − (dxz + dyz)/2 − dz² is −0.01, with z along the axis of Vzz. These counts move charge from anions to cations, so they compare only between sites with like neighbours, and to about 0.03 electron. A positive imbalance makes Vzz more positive, but uneven p orbitals, which aren't counted, often outweigh it.", "The isomer shift is against a source in Pt, from the density at the nucleus by a straight line that is fitted to the measured shifts of 12 sites. It misses those by nearly a fifth of their range, so the shift isn't given as a value."]}, "run_times": {"this_property": ["r²SCAN single point with electric field gradients (10 atoms, 1,960 k-points): 4.1 min on 4 vCPUs (Intel Xeon).", "r²SCAN single point with electric field gradients on a coarser k-mesh as a check (10 atoms, 864 k-points): 40 s on 4 vCPUs (Intel Xeon).", "r²SCAN single point (10 atoms, 384 k-points): 62 s on 4 vCPUs (Intel Xeon).", "Together these used 23 vCPU-minutes."]}}